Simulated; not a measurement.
{"formula": "Sr14Sn3As12", "space_group": "R3", "property": "surface energy and band edges", "of": {"face": "(0 0 0 1)", "terminations": ["half a plane of As, with Sr at 1.22 Å beneath it as cut", "half a plane of As, with 3 Sr at 0.23 Å and Sn at 0.53 Å beneath it as cut"]}, "method": {"name": "r²SCAN+rVV10 on a slab", "program": "dft"}, "notes": ["The cut leaves half of one plane on each side, and a face that ends in a whole plane can have very different values.", "The cut breaks 18.3 Sr–As (3.08 to 3.53 Å), 1.0 Sn–As (2.62 Å) and 0.7 Sr–Sn (3.23 Å) bonds per nm², for the two new faces together.", "The slab's two sides differ, so its energy and stress are their means, and any pair of numbers is in the order of the terminations.", "The slab is bare and stoichiometric. A learned potential (PET-OMat) chose its cut.", "The values leave out spin–orbit coupling.", "The remaining notes are on the crystal's structure and ground state.", "The gap in r²SCAN+rVV10 is typically 20 to 30% too narrow, by our tests."], "caution": "Some of these results are doubtful; see the notes after them.", "structure": {"cell": {"a": 13.058, "c": 17.267}, "sites": [["Sr", "3a", 0, 0, 0], ["Sr", "3a", 0, 0, 0.2139], ["Sr", "9b", 0.0423, 0.4435, 0.8244], ["Sr", "9b", 0.046, 0.5951, 0.5825], ["Sr", "9b", 0.0476, 0.5972, 0.0881], ["Sr", "9b", 0.0721, 0.4771, 0.3423], ["Sn", "3a", 0, 0, 0.4011], ["Sn", "3a", 0, 0, 0.5653], ["Sn", "3a", 0, 0, 0.792], ["As", "9b", 0.1605, 0.7094, 0.768], ["As", "9b", 0.1671, 0.4629, 0.0086], ["As", "9b", 0.1694, 0.7205, 0.2627], ["As", "9b", 0.1705, 0.4564, 0.5278]], "relaxed_in": "r²SCAN+rVV10", "starting_structure": "a calculated one from the Materials Project", "slab": {"atoms": 174, "thickness_A": 17.3, "surface_cell": {"a": 13.06, "b": 22.62, "gamma": 90.0}}}, "values": {"mean_surface_energy_J_per_m2": null, "ionisation_energy_eV": null, "electron_affinity_eV": null}, "ground_state": {"method": "r²SCAN+rVV10", "program": "dft", "energy_above_hull_meV_per_atom": 0, "magnetic_order": "none"}, "notes_on_the_results": {"notes": ["As cut, the slab has an electric field inside, from a polar cut or from charge that passes between its sides, and it wasn't relaxed. Another termination of this face needn't have one. Such a field tilts a slab's levels, and makes its energy depend on its thickness. So its figures are unreliable, and none is given as a value."], "on_the_method": {"known_error": "None applies, since it gives no value."}}, "run_times": {"this_property": ["The learned potential PET-OMat, first guess at the structure, which DFT may not use (29 atoms): 10 s on 4 vCPUs (AMD EPYC).", "The learned potential PET-OMat, screening and relaxations of candidate slabs, 4 runs (at most 128 atoms): from 2.3 min (1 face) to 4.8 min (13 faces) on 16 vCPUs, summing to 14 min.", "r²SCAN+rVV10 single point, 28 runs: from 12 s (29 atoms, 3×3×3 k-mesh) to 8.3 min (87 atoms, 30 k-points, cell with vacuum) on 16 vCPUs (AMD EPYC), summing to 85 min.", "r²SCAN+rVV10 single point, 2 runs: 78 s (29 atoms, 36 k-points) and 2.8 min (58 atoms, 9 k-points, cell with vacuum) on 4 vCPUs (AMD EPYC).", "r²SCAN+rVV10 single point (174 atoms, 15 k-points, cell with vacuum): 10 min on 32 vCPUs (AMD EPYC).", "r²SCAN+rVV10 relaxation in a fixed cell, 5 runs (cell with vacuum): from 77 s (58 atoms, 4 k-points, 6 steps) to 7.0 min (87 atoms, 12 k-points, 7 steps) on 16 vCPUs, summing to 17 min.", "r²SCAN+rVV10 single point with band energies, 2 runs: 14 s (29 atoms, 3×3×3 k-mesh, bands at 1 k-point) and 4.0 min (87 atoms, 9 k-points, bands at 14 k-points, cell with vacuum) on 16 vCPUs (AMD EPYC).", "HSE06 single point with band energies (29 atoms, 3×3×3 k-mesh, bands at 3 k-points): 2.0 min on 32 vCPUs (AMD EPYC).", "HSE06 single point, 2 runs (58 atoms, cell with vacuum): 3.7 min (4 k-points) and 10 min (6 k-points) on 16 vCPUs (AMD EPYC).", "Together these used 42 vCPU-hours.", "These runs were for 8 cuts of its faces together."]}}